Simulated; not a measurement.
{"film": "amorphous In₂O₃", "gas": "H₂S", "bond": "In–O", "reaction": "In–O + H₂S → In–SH + H–O", "method": "Plane-wave PAW DFT in VASP 6.6.1, at Γ, in fixed periodic cells with one molecule and no spin. The learned potential PET-MAD, with D3(BJ), proposed paths from each bond's roomiest sides, chose the bonds that DFT repeats, and chose the optimiser's steps. r²SCAN+rVV10 converged every minimum and saddle on its own forces at 400 eV, and relaxed down both sides of each saddle. Vibrations, and the energies that an outcome or a doubt quotes, are also at those settings. The other energies are single points at those structures, at 600 eV and with harder PAW datasets for most non-metals, in r²SCAN+rVV10, r²SCAN, rev-vdW-DF2 and PBE0-D3(BJ), of which the last three may prefer other structures. The top and the products were also tried as a triplet and with opposed spins, in r²SCAN+rVV10.", "cells": "The film is modelled by 6 periodic cells, with no surface, which were chosen from 8 for a low energy and a wide gap. First the learned potential PET-MAD-S 1.6 quenched them from the melt at a median of about 60 K/ps, with springs to keep hot anions from pairing. r²SCAN, in an earlier build of our DFT code, then aged each by keeping whichever of over 100 local disturbances lowered it, and r²SCAN+rVV10 relaxed it to zero stress. This record uses 3 of them, with their atoms relaxed again in VASP.", "atoms_in_a_cell": {"In": 42, "O": 63}, "check_against_measurements": "These reactions missed our check against the literature, which is thin, and covers only H₂O and H₂ at Si–O, Ge–O, Si–Si and Si–N. With zero-point energies, r²SCAN+rVV10's lowest energies of reaction were 0.5 to 1.6 eV under four measured enthalpies, in silica, a sodium silicate and amorphous silicon, with one sign right. That mean error of 1.1 eV, or 530% of their size, misses both our first mark of 35% and the looser 0.3 eV that replaced it. Looking afterwards, we found each measured value between our lowest and typical ones, so these quickly made cells' most strained bonds are probably weaker than those that such measurements see. Only two of three measured orders were right, as H₂ came out harder to free from silicon than from its nitride. Two barriers met their mark of 25% on average, which says little: H₂'s release from silicon was 36% too high, and SiO₂'s typical barrier for H₂O matched a value that a model only extrapolates from the growth of cracks.", "known_errors": "In 14 such reactions of small molecules, all four functionals put the top too low against CCSD(T), by 0.16 to 0.23 eV on average (12 to 18%). So their agreement doesn't bound the error, and a rate may be 10³ to 10⁴ times too high at 25 °C, though tunnelling would raise the true one. Their energies of reaction were 0.03 to 0.05 eV off (4 to 8%). At 26 bonds in films, none of them a sulphide or selenide, our second DFT code agreed in r²SCAN+rVV10 to about 0.01 eV (1 to 2%). So did a 2×2×2 mesh, but for In₂O₃ and silicon's Si–Si, where it was 0.05 to 0.08 eV higher (3 to 13%). The search can miss the molecule's lowest pose near a bond, which leaves a barrier too low. The rest is by the learned potential. In a cell twice as wide, tops moved by 0.05 eV on average (3%) and products by 0.08 eV (13%), mostly down. The choice of random bonds leaves a typical value unsure by about 0.2 eV (11% of a top, and 27% of an energy of reaction), and a lowest value depends on these cells' few most strained bonds. The search is less sure in a film with a metal. In three of six such cases, twice the effort found a top or products 0.3 to 0.4 eV lower (about half the lowest values' mean size). It moved medians by up to 0.4 eV (45% of their mean size) for H₂O, and by up to 1.9 eV (160%) for HBr in Al₂O₃, so a large molecule's typical values in a dense film mean little.", "definitions": "The molecule H–Y splits across one of the film's bonds M–X, to give M–Y and X–H. Here M is In, X is O, and Y is the molecule's S. At a metal, Y usually ends among several cations, of which M is only one and needn't be the nearest, so a film's different bonds can give much the same products. Energies over the free gas include the strain of making room in a cell of fixed volume, which a surface would spare, and which can outweigh the bonds' own energies in a dense film or for a large molecule. The molecule reacts alone, inside the film. A second molecule, a surface, a charge or a radical can lower the barrier greatly. Other reactions, as where H goes to an atom that isn't bonded to M, weren't searched, and may be easier or end lower. These products too may lie lower once they have moved further apart. The top is the path's highest saddle, and the barrier counts from the lowest minimum found before it, which is usually the intact molecule near the bond or bound to M. Its way through the film to that minimum isn't included, and may be the slower step. The potential also proposed other forms of the molecule and of the products near the path's two ends, and the ways between those and the path weren't followed. The energy of reaction is that of the products' lowest form found. Where the film relaxed lower once the gas was taken away, energies count from that. Rates are for one bond, by harmonic transition-state theory, with no tunnelling or back reaction. Only the molecule, M, X and X's own H vibrate, none more softly than 60 cm⁻¹. A prefactor goes with the barrier as given, and so holds the zero-point term. The rate at 1 bar is the rate once there times the chance that a molecule is there, in equilibrium with an ideal gas, and free energies have each gas at 1 bar. The film needn't last at these temperatures.", "search": "The cells have 700 such bonds. The potential searched 24 at random, and 24 more whose tops or products were their cell's lowest in a quicker look at the rest. At the random ones it found other bonds reacting too or instead at 14, the molecule falling apart once it was put there at 4, a saddle at 2, products that didn't last at 2, the molecule splitting at another bond first at 1 and no path at 1. Those counts aren't DFT's.", "summary_eV": {"the lowest top over the free gas": {"note": "Of the 6 bonds studied, the molecule falls apart with no barrier once it's put there at 1 and falls apart from a start with the bond already open at 4. The lowest start from which it falls apart lies about 2.2 eV over the free gas, in r²SCAN+rVV10."}, "the barrier at the bond with the lowest top": {"note": "Of the 6 bonds studied, the molecule falls apart with no barrier once it's put there at 1 and falls apart from a start with the bond already open at 4."}, "the lowest energy of reaction": {"r²SCAN+rVV10": 0.82, "r²SCAN": 1.3, "rev-vdW-DF2": 1.13, "PBE0-D3(BJ)": 0.58, "note": "With the gas taken from the path's start, the film relaxes to a form 0.17 eV over its first, so energies over the bare film may be too high by as much."}, "a typical top over the free gas": {"note": "Of the 3 typical bonds studied, the molecule falls apart with no barrier once it's put there at 1 and falls apart from a start with the bond already open at 1."}, "a typical barrier": {"note": "None is given at a metal, where it would mostly measure dragging a bound molecule from another cation to a crowded bond."}, "a typical energy of reaction": {"r²SCAN+rVV10": 2.24, "r²SCAN": 2.7, "rev-vdW-DF2": 2.55, "PBE0-D3(BJ)": 1.91, "note": "It's over 3 bonds. The potential found a path of this reaction's own at only 6 of 24 random bonds. M and X stay bonded at 1 of them. A doubt at one of them: With the gas taken from the path's start, the film relaxes to a form 0.51 eV over its first, so energies over the bare film may be too high by as much, and the barrier off by as much."}}, "methods_agree_on": {"the sign of the lowest energy of reaction": true, "the sign of a typical energy of reaction": true, "the order of their energies of reaction": false}, "bonds": [{"cell": 1, "atoms_M_and_X": [18, 82], "chosen_for": "being typical", "outcome": "Once put beside the bond, the molecule falls apart with no barrier. It was let go from a structure that the potential had relaxed with the molecule held together, which is no minimum, and which r²SCAN+rVV10 at 400 eV puts about 4.3 eV over the free gas. The products' lowest form is 0.13 eV under the path's own end. M and X stay bonded in the products.", "over_the_free_gas_and_the_bare_film_eV": {"products": {"r²SCAN+rVV10": 2.46, "r²SCAN": 2.93, "rev-vdW-DF2": 2.76, "PBE0-D3(BJ)": 2.17}}, "r²SCAN+rVV10": {"zero-point_energies_to_add_eV": {"products": 0.21}, "bare_film": {"M's_neighbours_Å": "O 2.14, O 2.17, O 2.18, O 2.20, O 2.20, O 2.22", "X's_neighbours_Å": "In 2.07, In 2.08, In 2.14", "angles_at_X_from_M_degrees": [100, 118], "distances_Å": {"M–X": 2.14}, "Bader_charges": {"M": 1.94, "X": -1.28}, "gap_at_Γ_eV": {"r²SCAN+rVV10": 1.13, "PBE0-D3(BJ)": 2.84}}, "products": {"distances_Å": {"M–X": 2.31, "M–Y": 2.45, "Y–H": 3.02, "X–H": 0.97}, "Bader_charges": {"M": 1.9, "X": -1.31, "Y": -0.45, "H": 0.61}, "Y's_neighbours_Å": "H 1.35, In 2.43, In 2.45, In 2.70, In 2.94", "other_bonds_changed": {"made": {"In–O": 3, "In–S(Y)": 3}, "parted": {"In–O": 3}}, "gap_at_Γ_eV": {"r²SCAN+rVV10": 0.74, "PBE0-D3(BJ)": 2.38}}, "atoms_about_M_in_the_products_Å": "In(M) 0.00 0.00 0.00; O -1.89 -0.49 0.85; O -1.29 0.64 -1.60; O -0.10 -1.95 -1.11; O(X) 0.51 1.41 1.76; O 0.86 -1.65 1.39; O 0.99 1.99 -0.94; S(Y) 2.44 0.19 0.05; H(H) 0.90 0.97 2.54; H 3.06 -0.93 0.47; In 1.99 2.77 0.74; O 2.48 -2.14 -1.73; In -0.99 2.89 2.23; In 2.51 -1.18 2.65; O -1.78 1.42 3.53; In 3.72 -0.40 -1.92; O 0.41 4.18 0.97; O 1.71 0.12 4.21; O 3.93 0.46 2.60; In -0.32 0.27 4.76; O 2.61 3.32 2.70; O 5.09 -0.20 -0.26; In 3.16 1.85 4.15", "rates": {"25 °C": {"free_energy_of_reaction_eV": 3.17}, "400 °C": {"free_energy_of_reaction_eV": 3.86}, "900 °C": {"free_energy_of_reaction_eV": 4.73}}}}, {"cell": 1, "atoms_M_and_X": [21, 92], "chosen_for": "low products", "outcome": "With the bond already open, the molecule falls apart. It was let go from a structure that the potential had relaxed with the molecule held together, which is no minimum, and which r²SCAN+rVV10 at 400 eV puts about 2.8 eV over the free gas. The products' lowest form is 0.07 eV under the path's own end.", "over_the_free_gas_and_the_bare_film_eV": {"products": {"r²SCAN+rVV10": 0.82, "r²SCAN": 1.3, "rev-vdW-DF2": 1.13, "PBE0-D3(BJ)": 0.58}}, "r²SCAN+rVV10": {"zero-point_energies_to_add_eV": {"products": 0.21}, "bare_film": {"M's_neighbours_Å": "O 2.06, O 2.10, O 2.16, O 2.24, O 2.32", "X's_neighbours_Å": "In 2.11, In 2.19, In 2.27, In 2.32", "angles_at_X_from_M_degrees": [90, 105, 135], "distances_Å": {"M–X": 2.32}, "Bader_charges": {"M": 1.9, "X": -1.28}, "gap_at_Γ_eV": {"r²SCAN+rVV10": 1.13, "PBE0-D3(BJ)": 2.84}}, "products": {"distances_Å": {"M–X": 3.73, "M–Y": 2.54, "Y–H": 2.65, "X–H": 1.0}, "Bader_charges": {"M": 1.86, "X": -1.32, "Y": -0.59, "H": 0.65}, "Y's_neighbours_Å": "H 1.35, In 2.47, In 2.54, In 2.92, In 3.00", "other_bonds_changed": {"made": {"In–O": 2, "In(M)–O": 1, "In–S(Y)": 2}, "parted": {"In–O": 1}}, "gap_at_Γ_eV": {"r²SCAN+rVV10": 0.93, "PBE0-D3(BJ)": 2.52}}, "atoms_about_M_in_the_products_Å": "In(M) 0.00 0.00 0.00; O -0.99 1.77 0.57; O 1.93 -0.16 -0.81; O -1.29 -0.92 1.46; O 1.36 -0.11 1.82; O -1.14 -1.48 -1.37; S(Y) 0.17 1.22 -2.23; H 0.24 0.08 -2.95; H(H) -2.01 2.03 -0.95; O -3.33 -0.50 -0.35; In -2.75 -0.18 -2.37; O(X) -2.53 2.08 -1.80; O -0.39 4.02 -1.39; O -3.96 1.98 0.65; In -1.15 3.06 -3.21; In 1.94 2.31 -4.29; O -0.01 2.09 -4.90; In -4.53 2.66 -1.22; O -4.84 0.74 -2.35; O -2.51 2.66 -4.73", "rates": {"25 °C": {"free_energy_of_reaction_eV": 1.53}, "400 °C": {"free_energy_of_reaction_eV": 2.21}, "900 °C": {"free_energy_of_reaction_eV": 3.1}}}, "doubts": ["Some of these results are doubtful; see the notes after them."], "notes_on_the_results": {"doubts": ["With the gas taken from the path's start, the film relaxes to a form 0.17 eV over its first, so energies over the bare film may be too high by as much."]}}, {"cell": 1, "atoms_M_and_X": [30, 92], "chosen_for": "low products", "no_result": "r²SCAN+rVV10 gave no result here. The products didn't come to rest."}, {"cell": 2, "atoms_M_and_X": [1, 55], "chosen_for": "being typical", "outcome": "With the bond already open, the molecule falls apart. It was let go from a structure that the potential had relaxed with the molecule held together, which is no minimum, and which r²SCAN+rVV10 at 400 eV puts about 3.8 eV over the free gas. ", "over_the_free_gas_and_the_bare_film_eV": {"products": {"r²SCAN+rVV10": 1.58, "r²SCAN": 2.04, "rev-vdW-DF2": 1.9, "PBE0-D3(BJ)": 1.23}}, "r²SCAN+rVV10": {"zero-point_energies_to_add_eV": {"products": 0.22}, "bare_film": {"M's_neighbours_Å": "O 2.11, O 2.13, O 2.15, O 2.17, O 2.18, O 2.47", "X's_neighbours_Å": "In 2.11, In 2.15, In 2.15", "angles_at_X_from_M_degrees": [90, 119], "distances_Å": {"M–X": 2.15}, "Bader_charges": {"M": 1.94, "X": -1.27}, "gap_at_Γ_eV": {"r²SCAN+rVV10": 1.03, "PBE0-D3(BJ)": 2.79}}, "products": {"distances_Å": {"M–X": 3.38, "M–Y": 2.57, "Y–H": 2.68, "X–H": 0.99}, "Bader_charges": {"M": 1.89, "X": -1.31, "Y": -0.41, "H": 0.61}, "Y's_neighbours_Å": "H 1.34, In 2.43, In 2.52, In 2.57", "other_bonds_changed": {"made": {"In–S(Y)": 2, "In–O": 2, "In–O(X)": 2}, "parted": {"In–O(X)": 2, "In–O": 4}}, "gap_at_Γ_eV": {"r²SCAN+rVV10": 1.09, "PBE0-D3(BJ)": 2.83}}, "atoms_about_M_in_the_products_Å": "In(M) 0.00 0.00 0.00; O 1.15 -1.19 -1.27; O 0.95 1.42 -1.22; O -1.99 -0.67 -0.34; O 0.22 -1.40 1.62; O 1.40 0.99 1.57; S(Y) -1.33 1.90 1.11; H(H) -2.14 -0.64 1.44; H -1.28 1.43 2.37; In -0.76 -3.05 0.93; O -1.90 2.32 -1.42; O(X) -2.36 -0.43 2.38; In -3.37 0.99 -0.04; In -0.67 -0.89 3.54; O -2.56 -3.06 2.15; In -1.40 4.14 2.07; O -4.74 -0.31 1.05; In -4.20 -1.74 2.49; O -1.65 0.43 4.93; In -3.34 1.44 4.21; O -4.36 -0.43 4.09", "rates": {"25 °C": {"free_energy_of_reaction_eV": 2.31}, "400 °C": {"free_energy_of_reaction_eV": 3.01}, "900 °C": {"free_energy_of_reaction_eV": 3.91}}}}, {"cell": 2, "atoms_M_and_X": [10, 98], "chosen_for": "a low top", "outcome": "With the bond already open, the molecule falls apart. It was let go from a structure that the potential had relaxed with the molecule held together, which is no minimum, and which r²SCAN+rVV10 at 400 eV puts about 2.3 eV over the free gas. ", "over_the_free_gas_and_the_bare_film_eV": {"products": {"r²SCAN+rVV10": 1.39, "r²SCAN": 1.88, "rev-vdW-DF2": 1.61, "PBE0-D3(BJ)": 1.29}}, "r²SCAN+rVV10": {"zero-point_energies_to_add_eV": {"products": 0.19}, "bare_film": {"M's_neighbours_Å": "O 2.05, O 2.10, O 2.22, O 2.23, O 2.26, O 2.36", "X's_neighbours_Å": "In 2.10, In 2.14, In 2.23, In 2.36", "angles_at_X_from_M_degrees": [93, 93, 134], "distances_Å": {"M–X": 2.36}, "Bader_charges": {"M": 1.94, "X": -1.28}, "gap_at_Γ_eV": {"r²SCAN+rVV10": 1.03, "PBE0-D3(BJ)": 2.79}}, "products": {"distances_Å": {"M–X": 3.36, "M–Y": 2.56, "Y–H": 2.21, "X–H": 0.99}, "Bader_charges": {"M": 1.86, "X": -1.29, "Y": -0.56, "H": 0.59}, "Y's_neighbours_Å": "H 1.35, In 2.56, In 2.68, In 2.81", "other_bonds_changed": {"made": {"In(M)–O": 1, "In–O": 5, "In–S(Y)": 2}, "parted": {"In(M)–O": 1, "In–O": 2, "In–O(X)": 1}}, "gap_at_Γ_eV": {"r²SCAN+rVV10": 0.79, "PBE0-D3(BJ)": 2.38}}, "atoms_about_M_in_the_products_Å": "In(M) 0.00 0.00 0.00; O 0.27 1.76 -1.09; O -1.35 -0.80 -1.38; O 1.38 0.75 1.45; O 1.35 -1.32 -1.05; O -0.13 -1.62 1.53; S(Y) -1.44 1.48 1.50; H(H) -2.28 -0.55 1.21; H -0.70 1.33 2.62; In 0.89 2.87 0.78; O(X) -2.84 -1.36 1.18; In -2.31 -2.49 -0.56; O -3.44 1.97 -0.11; In -1.54 -2.91 2.62; O -1.66 -4.00 0.75; In -3.86 2.57 1.92; In -4.40 -0.75 2.58; O -2.94 -1.74 3.90; O -5.55 -0.89 0.78", "rates": {"25 °C": {"free_energy_of_reaction_eV": 2.07}, "400 °C": {"free_energy_of_reaction_eV": 2.75}, "900 °C": {"free_energy_of_reaction_eV": 3.6}}}}, {"cell": 2, "atoms_M_and_X": [18, 89], "chosen_for": "being typical", "outcome": "The path has one saddle.", "over_the_free_gas_and_the_bare_film_eV": {"before the top": {"r²SCAN+rVV10": 3.7, "r²SCAN": 4.16, "rev-vdW-DF2": 3.88, "PBE0-D3(BJ)": 3.49}, "top": {"r²SCAN+rVV10": 3.87, "r²SCAN": 4.33, "rev-vdW-DF2": 4.05, "PBE0-D3(BJ)": 3.67}, "products": {"r²SCAN+rVV10": 2.67, "r²SCAN": 3.12, "rev-vdW-DF2": 3.0, "PBE0-D3(BJ)": 2.34}}, "barrier_eV": {"r²SCAN+rVV10": 0.17, "r²SCAN": 0.17, "rev-vdW-DF2": 0.17, "PBE0-D3(BJ)": 0.18}, "r²SCAN+rVV10": {"zero-point_energies_to_add_eV": {"before the top": 0.13, "top": 0.07, "products": 0.2}, "top's_imaginary_wavenumber_with_the_rest_of_the_film_held_per_cm": 539, "bare_film": {"M's_neighbours_Å": "O 2.09, O 2.10, O 2.11, O 2.14, O 2.14", "X's_neighbours_Å": "In 2.10, In 2.12, In 2.16, In 2.31", "angles_at_X_from_M_degrees": [99, 106, 126], "distances_Å": {"M–X": 2.1}, "Bader_charges": {"M": 1.86, "X": -1.26}, "gap_at_Γ_eV": {"r²SCAN+rVV10": 1.03, "PBE0-D3(BJ)": 2.79}}, "before the top": {"distances_Å": {"M–X": 2.32, "M–Y": 2.87, "Y–H": 1.38, "X–H": 2.45}, "Bader_charges": {"M": 1.89, "X": -1.25, "Y": -0.11, "H": 0.15}, "Y's_neighbours_Å": "H 1.35, H 1.38, In 2.67, In 2.71, In 2.86, In 2.87", "other_bonds_changed": {"made": {"In–O": 9, "In–S(Y)": 3, "In(M)–O": 2}, "parted": {"In–O": 8, "In(M)–O": 1}}, "gap_at_Γ_eV": {"r²SCAN+rVV10": 1.04, "PBE0-D3(BJ)": 2.73}}, "top": {"distances_Å": {"M–X": 2.32, "M–Y": 2.83, "Y–H": 1.41, "X–H": 1.64}, "Bader_charges": {"M": 1.89, "X": -1.25, "Y": -0.2, "H": 0.24}, "other_bonds_changed": {"made": {"In–O": 9, "In–S(Y)": 2, "In(M)–O": 2}, "parted": {"In–O": 8, "In(M)–O": 1}}, "gap_at_Γ_eV": {"r²SCAN+rVV10": 1.04, "PBE0-D3(BJ)": 2.72}}, "products": {"distances_Å": {"M–X": 2.99, "M–Y": 2.62, "Y–H": 1.98, "X–H": 0.97}, "Bader_charges": {"M": 1.83, "X": -1.24, "Y": -0.49, "H": 0.56}, "Y's_neighbours_Å": "H 1.35, In 2.56, In 2.62, In 2.67, In 3.03, In 3.11", "other_bonds_changed": {"made": {"In–O": 9, "In–S(Y)": 2, "In(M)–O": 2}, "parted": {"In–O": 7, "In(M)–O": 1}}, "gap_at_Γ_eV": {"r²SCAN+rVV10": 1.11, "PBE0-D3(BJ)": 2.74}}, "atoms_about_M_at_the_top_Å": "In(M) 0.00 0.00 0.00; O -1.03 -1.44 1.19; O -1.68 -0.44 -1.29; O 1.58 0.45 1.42; O 0.96 1.79 -0.77; O -1.53 1.35 1.00; O(X) 0.93 -0.43 -2.08; H(H) 1.15 -1.77 -1.17; H 2.46 -0.86 -0.20; S(Y) 1.92 -2.08 -0.03; In 0.01 1.49 -2.71; In -0.09 -3.20 1.83; In -0.19 -1.58 -3.39; In 2.82 -1.10 2.26; O -0.76 -3.10 -2.04; In 3.17 -0.88 -2.67; O 2.11 -2.64 -2.93; O -0.35 0.43 -4.48; O 1.62 -4.47 -0.20; O 2.54 0.00 -4.55; In 3.06 -3.95 -1.55; O 4.50 -2.36 -1.30", "rates": {"25 °C": {"log10_prefactor_per_s": 13.7, "log10_rate_once_there_per_s": 10.9, "log10_rate_at_1_bar_per_s": -62.1, "its_range_over_the_methods": [-69.9, -58.8], "free_energy_of_reaction_eV": 3.38}, "400 °C": {"log10_prefactor_per_s": 13.4, "log10_rate_once_there_per_s": 12.1, "log10_rate_at_1_bar_per_s": -25.2, "its_range_over_the_methods": [-28.6, -23.7], "free_energy_of_reaction_eV": 4.06}, "900 °C": {"log10_prefactor_per_s": 13.3, "log10_rate_once_there_per_s": 12.6, "log10_rate_at_1_bar_per_s": -12.5, "its_range_over_the_methods": [-14.5, -11.6], "free_energy_of_reaction_eV": 4.93}}}, "doubts": ["Some of these results are doubtful; see the notes after them."], "notes_on_the_results": {"doubts": ["With the gas taken from the path's start, the film relaxes to a form 0.51 eV over its first, so energies over the bare film may be too high by as much, and the barrier off by as much."]}}, {"cell": 3, "atoms_M_and_X": [40, 55], "chosen_for": "a low top", "outcome": "With the bond already open, the molecule falls apart. It was let go from a structure that the potential had relaxed with the molecule held together, which is no minimum, and which r²SCAN+rVV10 at 400 eV puts about 2.2 eV over the free gas. ", "over_the_free_gas_and_the_bare_film_eV": {"products": {"r²SCAN+rVV10": 0.91, "r²SCAN": 1.38, "rev-vdW-DF2": 1.23, "PBE0-D3(BJ)": 0.66}}, "r²SCAN+rVV10": {"zero-point_energies_to_add_eV": {"products": 0.2}, "bare_film": {"M's_neighbours_Å": "O 2.08, O 2.10, O 2.12, O 2.18, O 2.22, O 2.31", "X's_neighbours_Å": "In 2.07, In 2.12, In 2.20", "angles_at_X_from_M_degrees": [93, 102], "distances_Å": {"M–X": 2.12}, "Bader_charges": {"M": 1.92, "X": -1.25}, "gap_at_Γ_eV": {"r²SCAN+rVV10": 1.18, "PBE0-D3(BJ)": 2.91}}, "products": {"distances_Å": {"M–X": 3.83, "M–Y": 2.56, "Y–H": 2.11, "X–H": 0.98}, "Bader_charges": {"M": 1.85, "X": -1.26, "Y": -0.63, "H": 0.59}, "Y's_neighbours_Å": "H 1.36, In 2.56, In 2.63, In 2.96, In 3.07", "other_bonds_changed": {"made": {"In–O(X)": 1, "In–O": 2, "In–S(Y)": 1}, "parted": {"In–O": 2}}, "gap_at_Γ_eV": {"r²SCAN+rVV10": 0.95, "PBE0-D3(BJ)": 2.55}}, "atoms_about_M_in_the_products_Å": "In(M) 0.00 0.00 0.00; O 1.47 -0.38 1.41; O -1.04 -1.51 1.02; O 1.30 1.30 -1.07; O 0.84 -1.41 -1.48; O -1.38 1.37 1.37; S(Y) -2.16 0.31 -1.35; H -2.07 -1.02 -1.62; In -0.20 2.33 -2.30; In -0.17 -1.35 -3.41; O(X) -0.79 0.76 -3.67; H(H) -1.71 0.72 -3.37; O -3.67 -1.43 0.43; O -2.04 3.07 -1.56; O 1.54 -0.09 -3.84; In -4.72 0.09 -0.79; O 0.57 3.12 -4.05; O -1.93 -1.20 -4.80; O -2.58 2.20 -4.89; In -1.64 0.57 -5.86", "rates": {"25 °C": {"free_energy_of_reaction_eV": 1.61}, "400 °C": {"free_energy_of_reaction_eV": 2.29}, "900 °C": {"free_energy_of_reaction_eV": 3.17}}}}], "run_times": ["r²SCAN+rVV10 relaxation of the film alone, in VASP, 3 runs (105 atoms): 476 to 621 s each on 16 vCPUs (Intel Xeon).", "a search for the reaction's paths with the learned potential PET-MAD and D3(BJ), 3 runs (108 atoms): 4,820 to 6,295 s each on 8 vCPUs (AMD EPYC, Intel Xeon).", "r²SCAN+rVV10 search for the saddle and its two sides, in VASP, with the learned potential PET-MAD choosing the steps, 7 runs (108 atoms): 1,875 to 5,550 s each on 16 vCPUs (AMD EPYC, Intel Xeon).", "r²SCAN+rVV10 relaxation of the products, in VASP, with the learned potential PET-MAD choosing the steps, 7 runs (108 atoms): 622 to 6,553 s each on 16 vCPUs (AMD EPYC, Intel Xeon).", "r²SCAN+rVV10 relaxation of the film once the gas is taken out, in VASP, with the learned potential PET-MAD choosing the steps, 6 runs (105 atoms): 1,896 to 5,857 s each on 16 vCPUs (AMD EPYC, Intel Xeon).", "single points in r²SCAN+rVV10, then rev-vdW-DF2, then r²SCAN, then PBE0-D3(BJ), in VASP, 12 runs (3 to 108 atoms): 213 to 12,603 s each on 16 vCPUs (AMD EPYC, Intel Xeon).", "r²SCAN+rVV10 vibrations of the reacting atoms, by finite differences, in VASP, 14 runs (105 to 108 atoms): 1,400 to 8,117 s each on 16 vCPUs (AMD EPYC, Intel Xeon).", "r²SCAN+rVV10 single points with no spin, opposed spins and as a triplet, in VASP, 7 runs (108 atoms): 2,316 to 6,116 s each on 16 vCPUs (AMD EPYC, Intel Xeon).", "r²SCAN+rVV10 relaxation and vibrations of the free gas, in VASP (3 atoms): 383 s on 16 vCPUs (AMD EPYC)."]}